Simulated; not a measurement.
{"formula": "Zr6NbAu5", "space_group": "Cmmm", "property": "optical response and colour of a metal", "method": {"name": "r²SCAN", "program": "dft", "known_error": "In our tests on 21 metals, its reflectance near 633 nm missed the measured one by 4 percentage points in the median, but by 19 to 28 in copper, TiN and AuAl₂, and in an earlier test by 38 in VN."}, "notes": ["The spectrum is that of independent particles, without local fields or spin–orbit coupling. The free electrons' damping isn't calculated, but taken as 0.1 eV. The transitions between bands are smeared by 0.1 eV, and their lifetimes, which would smooth peaks and dips, are left out.", "A reflectance is a flat surface's at normal incidence, and the colour is that of its mirror reflection in daylight. They and ε are means over polarisations. The film is free-standing and has that mean ε, and the sunlight is AM1.5G. The sphere is far smaller than the wavelength, and a value for a range is a mean over photon energy.", "r²SCAN puts the filled d bands of Au too high, so any transitions from them begin too low, in a true metal by some tenths of an eV.", "The lowest plasmon is taken as the first energy at which ε₁ rises through zero with an ε₂ under 2, or under 5 if that zero is sharp. The strongest peak of energy loss can lie far higher. Over 8 eV ε₁ often grazes zero, so the plasmon can be many eV wide, and another zero could have counted. Its energy hasn't been tested against measurement."], "values": {"unscreened_plasma_energy_of_free_electrons_eV": 3.6, "least_unscreened_plasma_energy_over_polarisations_eV": 3.3, "polarisation_of_plasmon_and_onset": "along c", "lowest_plasmon_eV": 13.54, "interband_onset_eV": null, "reflectance_percent": {"450 nm": 46, "550 nm": 52, "633 nm": 58, "650 nm": 59}, "permittivity_at_633_nm": {"ε1": -5.8, "ε2": 16}, "interband_ε2": {"0.5 eV": 104, "0.75 eV": 49, "1 eV": 35, "1.25 eV": 33, "1.5 eV": 24, "2 eV": 16, "3 eV": 11, "5 eV": 9.4}, "plasmonic_quality_−ε1/ε2_at_633_nm": 0.35, "colour_CIELAB": {"L*": 78, "a*": 2, "b*": 7, "C*": 7}, "sunlight_absorbed_by_an_opaque_piece_percent": 38, "daylight_through_a_10_nm_film_percent": 30, "width_of_hyperbolic_range_eV": 0.0, "absorption_of_a_small_sphere_in_water_um2_per_um3": {"400 to 700 nm": 20, "700 to 1350 nm": 5.0}, "mean_interband_ε2_from_800_to_2500_nm": 43}, "structure": {"cell": {"a": 4.946, "b": 14.782, "c": 6.536}, "sites": [["Zr", "4k", 0, 0, 0.2533], ["Zr", "8n", 0, 0.3334, 0.2445], ["Nb", "2b", 0.5, 0, 0], ["Au", "2c", 0.5, 0, 0.5], ["Au", "4i", 0, 0.1552, 0], ["Au", "4j", 0, 0.1682, 0.5]], "relaxed_in": "r²SCAN", "starting_structure": "a calculated one from the Alexandria database"}, "ground_state": {"method": "r²SCAN", "program": "dft", "energy_above_hull_meV_per_atom": 80, "magnetic_order": "none"}, "notes_on_the_results": {"notes": ["The free electrons' plasma energy is 3.60 eV (3.4 along a, 3.3 along b and 4.1 along c). The plasmon is given for light polarised along c, where the crystal conducts best. That polarisation's ε₁ first rises through zero at 4.11 eV, but with an ε₂ of 7.5 that is too damped to count as a plasmon. The lowest zero that is sharp, or has little loss, is the plasmon at 13.54 eV.", "Up to 8 eV, the mean ε₂ of the transitions between bands has a local peak of 10 at 5.5 eV. For light polarised along c, the ε₂ of the transitions between bands is already over 1 at 0.3 eV, the lowest energy that is looked at, so no onset is given. A clear window, in which it stays under 1 just above the plasmon, is looked for only where the plasmon lies under 5 eV.", "At 633 nm, depending on the polarisation, it reflects 56% along a, 56% along b and 64% along c, a contrast of 8 points.", "Between 0.5 and 5 eV, a small sphere of it in water absorbs with its most prominent peak at 4.02 eV, where its cross-section for each volume is 48 μm² per μm³ and ε is −0.92 + 7.7i for the polarisation that absorbs most. The sphere's plasmon needs ε₁ near −3.5 and a small ε₂.", "From 2.44 eV to 3.85 eV, ε₁ is negative for one polarisation and positive for another, and that is the widest of several such stretches. But to count as hyperbolic it has to be larger in size than ε₂ in both, and no such range is 0.05 eV wide. Within that stretch it comes nearest at 2.95 eV, where ε is 1.2 + 11i along a, 0.60 + 10i along b and −1.2 + 11i along c."]}, "run_times": {"this_property": ["r²SCAN single point with independent-particle optics (12 atoms, 270 k-points, 135-point k-mesh for the optics, 196 bands, k·p interpolation between the k-points): 1.7 min on 4 vCPUs (AMD EPYC)."]}}